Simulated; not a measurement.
{"formula": "Nb4Ga2CN", "space_group": "P-3m1", "property": "Bader charges", "method": {"name": "r²SCAN, with Bader's analysis of the density", "program": "our DFT code", "known_error": "In our tests on over 100 crystals, our DFT code's and VASP's mean charges of an element differed by 0.01 e in the median, and by about 0.3 e at most, in perchlorates, where our DFT code's match a calculation with all the electrons."}, "notes": ["Sites are numbered by element in the order of the structure's list, and are given only where an element's atoms differ by 0.05 e or more.", "A Bader charge is not an oxidation state: in a salt it's usually smaller, and in an alloy it also counts how the atoms share the space.", "Our own script averages the atoms' charges, and gives any maximum of the density on a bond between two like atoms of a non-metal or metalloid to those atoms.", "Electrons between the atoms, as in an electride, count as an atom's unless the density has a maximum there."], "values": {"mean_charges_e": {"Nb": 1.19, "Ga": -0.61, "C": -1.83, "N": -1.71}, "charges_of_unlike_sites_e": {"Nb1": 1.23, "Nb2": 1.14}, "mean_basin_volumes_Å3": {"Nb": 13.9, "Ga": 18.2, "C": 10.6, "N": 10.3}}, "structure": {"cell": {"a": 3.056, "c": 13.979}, "sites": [["Nb", "2d", "1/3", "2/3", 0.0901], ["Nb", "2d", "1/3", "2/3", 0.4046], ["Ga", "2d", "1/3", "2/3", 0.7516], ["C", "1a", 0, 0, 0], ["N", "1b", 0, 0, 0.5]], "relaxed_in": "r²SCAN", "starting_structure": "a calculated one from the Open Quantum Materials Database"}, "ground_state": {"method": "r²SCAN", "program": "our DFT code", "energy_above_hull_meV_per_atom": 58, "magnetic_order": "none"}, "run_times": {"this_property": ["Our DFT code, r²SCAN single point with Bader charges (8 atoms, 972 k-points): 23 s on 4 vCPUs (AMD EPYC)."]}}